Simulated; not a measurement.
{"formula": "K4Nb6O17", "space_group": "Pnma", "property": "relaxed structure and ground state", "method": {"name": "optB88-vdW", "program": "VASP 6.6.1", "in_general": "The crystal is relaxed with density functional theory in VASP, a plane-wave PAW code, using optB88-vdW, a nonlocal van der Waals functional, with spin. DFT starts from a learned potential's guess (PET-MAD or PET-OMat) where that lies near the starting structure, and from the starting structure too where the guess goes far. A few collinear magnetic orders are tried wherever a moment survives, and the relaxation keeps the starting symmetry unless such an order lowers it. All this is at 0 K, for perfectly ordered crystals, without zero-point energy, spin–orbit coupling or a Hubbard U. VASP gives the energies, forces and stresses, and our own optimiser moves the atoms and the cell, with the stress corrected for the finite cutoff."}, "caution": "Some of these results are doubtful; see the notes after them.", "structure": {"cell": {"a": 32.98, "b": 7.861, "c": 6.508}, "sites": [["K", "4c", 0.0202, 0.25, 0.2158], ["K", "4c", 0.0846, 0.25, 0.6651], ["K", "4c", 0.2172, 0.25, 0.3508], ["K", "4c", 0.2805, 0.25, 0.8476], ["Nb", "4c", 0.4052, 0.25, 0.3601], ["Nb", "4c", 0.4523, 0.25, 0.8169], ["Nb", "8d", 0.1257, 0.0067, 0.2363], ["Nb", "8d", 0.1753, 0.0022, 0.7932], ["O", "4c", 0.005, 0.25, 0.6252], ["O", "4c", 0.1199, 0.25, 0.2133], ["O", "4c", 0.1702, 0.25, 0.7766], ["O", "4c", 0.3421, 0.25, 0.2846], ["O", "4c", 0.3806, 0.25, 0.6969], ["O", "4c", 0.4298, 0.25, 0.1072], ["O", "4c", 0.4554, 0.25, 0.5126], ["O", "8d", 0.0674, 0.5115, 0.3086], ["O", "8d", 0.1083, 0.5114, 0.9117], ["O", "8d", 0.1488, 0.0035, 0.4978], ["O", "8d", 0.1798, 0.5029, 0.0925], ["O", "8d", 0.2265, 0.5244, 0.7073]], "relaxed_in": "optB88-vdW", "starting_structure": "a measured one from the Crystallography Open Database", "before_relaxation": {"space_group": "Pna2_1", "cell": {"a": 33.21, "b": 6.46, "c": 7.83}, "sites": [["K", "4a", 0.0214, 0.2052, 0], ["K", "4a", 0.0819, 0.6661, 0.0043], ["K", "4a", 0.2177, 0.3547, 0.0033], ["K", "4a", 0.2209, 0.3489, 0.5058], ["Nb", "4a", 0.0499, 0.3198, 0.4928], ["Nb", "4a", 0.0954, 0.8631, 0.4925], ["Nb", "4a", 0.1252, 0.2442, 0.7553], ["Nb", "4a", 0.1272, 0.2325, 0.2395], ["Nb", "4a", 0.1741, 0.7941, 0.2464], ["Nb", "4a", 0.1741, 0.7983, 0.7542], ["O", "4a", 0.004, 0.6252, 0.9784], ["O", "4a", 0.0426, 0.017, 0.5188], ["O", "4a", 0.0683, 0.29, 0.24], ["O", "4a", 0.068, 0.3289, 0.7314], ["O", "4a", 0.0737, 0.6126, 0.4762], ["O", "4a", 0.1026, 0.9271, 0.2657], ["O", "4a", 0.1099, 0.9082, 0.7353], ["O", "4a", 0.1169, 0.2186, 0.9975], ["O", "4a", 0.1209, 0.1888, 0.4943], ["O", "4a", 0.1445, 0.5024, 0.7411], ["O", "4a", 0.1536, 0.4838, 0.2353], ["O", "4a", 0.1561, 0.777, 0.5152], ["O", "4a", 0.1676, 0.7673, 0.0042], ["O", "4a", 0.1783, 0.0952, 0.7489], ["O", "4a", 0.1902, 0.0843, 0.2451], ["O", "4a", 0.2219, 0.7217, 0.7111], ["O", "4a", 0.2279, 0.7214, 0.268]]}}, "values": {"volume_Å3_per_atom": 15.62, "density_g_per_cm3": 3.88, "formation_energy_eV_per_atom": -2.834, "band_gap_eV": 2.85, "least_direct_gap_eV": 2.85, "magnetic_order": "none"}, "measured": ["The calculation began from the structure of COD 1001842 (Gasperin and Bihan, Journal of Solid State Chemistry, 1982, doi:10.1016/0022-4596(82)90251-1)."], "notes_on_the_results": {"notes": ["Relaxed K₄Nb₆O₁₇: space group Pnma, 108 atoms in the primitive cell, 15.62 Å³ per atom, 3.88 g/cm³", "The crystal began in space group Pna2_1 with 108 atoms in the primitive cell, and ended within 0.03 Å of this higher symmetry.", "Neighbours: K1 has 6 O (4 at 2.60 to 2.71 and 2 at 3.20 to 3.29 Å) [1 more O at 3.88 Å]. K2 has 9 O at 2.64 to 3.16 Å [1 more O at 3.75 Å]. K3 has 9 O at 2.73 to 3.18 Å [1 more O at 3.33 Å]. K4 has 8 O at 2.87 to 3.22 Å [2 more O at 3.44 to 3.50 Å]. Nb1 and Nb3 have 6 O at 1.83 to 2.34 Å [NbO₆ octahedron, uneven bonds, angles 76 to 105°]. Nb2 has 6 O (5 at 1.78 to 2.03 and 1 at 2.49 Å) [NbO₆ octahedron, uneven bonds, angles 71 to 109°]. Nb4 has 6 O at 1.79 to 2.34 Å [NbO₆ octahedron, uneven bonds, angles 73 to 104°]. O1 has 1 Nb at 1.78 Å and 2 K at 2.64 and 2.71 Å. O2 and O6 have 2 Nb at 1.83 to 2.03 Å (166 to 175° apart) and 1 K at 3.16 to 3.20 Å. O3 has 2 Nb at 1.96 Å (168° apart) and 2 K at 2.91 and 3.18 Å. O4 has 3 Nb (2 at 2.06 and 1 at 2.14 Å). O5 has 4 Nb (2 at 2.04, 1 at 2.34 and 1 at 2.49 Å, the nearest two 161° apart). O7 has 2 Nb at 1.93 and 1.98 Å (118° apart) and 1 K at 2.60 Å. O8 has 2 Nb at 1.98 and 1.99 Å (113° apart) and 2 K at 2.65 and 3.15 Å. O9 has 3 Nb (1 at 1.96, 1 at 2.19 and 1 at 2.34 Å) and 1 K at 2.72 Å. O10 has 2 Nb at 1.86 and 2.11 Å (179° apart) and 3 K (1 at 3.07, 1 at 3.13 and 1 at 3.22 Å). O11 has 2 Nb at 1.95 and 2.02 Å (113° apart) and 2 K at 2.87 and 2.88 Å. O12 has 1 Nb at 1.79 Å and 4 K at 2.73 to 3.18 Å. The shortest Nb–Nb distance is 3.31 Å, K–K 3.61 Å and K–Nb 3.64 Å.", "This relaxation began from a learned potential's guess, far from the starting structure, from which the calculation couldn't be completed.", "Formation energy: −2.834 eV per atom, from bcc K (space group Im-3m), bcc Nb (space group Im-3m) and O₂ molecules.", "Magnetism: no moments survive from a start with parallel spins.", "Band gap (optB88-vdW): 2.85 eV, direct, at Γ. The valence bands are as high at a point near k = (0, 0, 0.2), to within 0.01 eV. Here k is in the reciprocal axes of the conventional cell."]}, "run_times": {"this_calculation": ["The learned potential PET-MAD, first guess at the structure, which DFT may not use (108 atoms): 39 s on 4 vCPUs (AMD EPYC).", "VASP, optB88-vdW single point, 2 runs (108 atoms, 9 k-points, spin-polarised, light settings): 2.8 to 8.0 h each on 32 vCPUs.", "The learned potential PET-OMat, finite-difference Hessian to precondition DFT's relaxation, 3 runs (108 atoms): 34 to 53 s each on 4 vCPUs, summing to 2.0 min.", "VASP, optB88-vdW relaxation, 2 runs (108 atoms): 4.4 h (18 k-points, 3 steps) and 9.3 h (9 k-points, 11 steps) on 32 vCPUs (AMD EPYC).", "VASP, optB88-vdW relaxation, unfinished (108 atoms, 6 k-points): 10 h on 32 vCPUs (AMD EPYC).", "VASP, optB88-vdW single point with band energies (108 atoms, 12 k-points, bands at 52 k-points): 8.3 h on 32 vCPUs (AMD EPYC).", "Together these used 1371 vCPU-hours."]}}